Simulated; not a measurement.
{"formula": "Cu2F3", "space_group": "P-1", "property": "electric field gradients and quadrupole couplings", "method": {"name": "r²SCAN+U (U = 3 eV on Cu)", "program": "dft", "known_error": "In our tests on 74 crystals, none a known magnet or with a U, 83 quadrupole couplings lay typically 10% from the measured ones, but small ones can be far off, and in four salts with nearly degenerate d orbitals Fe's Mössbauer splittings were mostly 1.6 to 3 times too large."}, "notes": ["The gradients are for atoms at rest. Vzz is the tensor's principal value of largest size. A coupling is the size of eQVzz/h, for the isotope's tabulated quadrupole moment Q (Stone, IAEA, INDC(NDS)-0833, 2021). A site's number counts its element's sites in the structure's order.", "The gradients are those of the magnetic state, whose order, uneven filling of the orbitals or slight distortion can give a site a gradient or an asymmetry that the structure's symmetry forbids. Where it makes a site's atoms differ, the largest is given. An NQR line leaves out the hyperfine field of that order, which would split it.", "The remaining notes are on the crystal's structure and ground state.", "In our tests on five chlorides and bromides, the gap in r²SCAN with a U was up to 1.5 eV too narrow. We have tested no fluoride, whose gap may be several eV too narrow.", "r²SCAN+U can choose the wrong magnetic order, or give one to a crystal that really has none.", "With a U, an order of the d orbitals can distort a crystal far more than it really does."], "caution": "Some of these results are doubtful; see the notes after them.", "values": {"sites": {"Cu1": {"Vzz_1e21_V_per_m2": 4.97, "asymmetry": 0.55, "Vzz_axis": "towards a neighbouring F", "isotope": "63Cu", "quadrupole_coupling_size_MHz": 26.5, "highest_NQR_line_MHz": 13.9}, "Cu2": {"Vzz_1e21_V_per_m2": -21.9, "asymmetry": 0.37, "Vzz_axis": "at 90° to its shortest bond (to F)", "isotope": "63Cu", "quadrupole_coupling_size_MHz": 117, "highest_NQR_line_MHz": 59.7}, "F1": {"Vzz_1e21_V_per_m2": 5.73, "asymmetry": 0.32}, "F2": {"Vzz_1e21_V_per_m2": 8.56, "asymmetry": 0.99}, "F3": {"Vzz_1e21_V_per_m2": -9.13, "asymmetry": 0.13}}}, "structure": {"cell": {"a": 5.23, "b": 5.231, "c": 5.704, "alpha": 63.46, "beta": 76.77, "gamma": 64.16}, "sites": [["Cu", "2i", 0.0053, 0.2664, 0.3953], ["Cu", "2i", 0.3356, 0.8263, 0.0094], ["F", "2i", 0.0237, 0.7286, 0.2411], ["F", "2i", 0.3279, 0.6364, 0.7973], ["F", "2i", 0.3607, 0.0332, 0.2065]], "relaxed_in": "r²SCAN+U (U = 3 eV on Cu)", "starting_structure": "a calculated one from the Alexandria database"}, "ground_state": {"method": "r²SCAN+U", "program": "dft", "energy_above_hull_meV_per_atom": 111, "magnetic_order": "ferromagnetic"}, "notes_on_the_results": {"notes": ["By Löwdin's projections, Cu1's d orbitals hold 9.88 electrons, and dxy + dx²−y² − (dxz + dyz)/2 − dz² is +0.03, with z along the axis of Vzz; Cu2's d orbitals hold 9.20 electrons, and dxy + dx²−y² − (dxz + dyz)/2 − dz² is −0.72, with z along the axis of Vzz. These counts move charge from anions to cations, so they compare only between sites with like neighbours, and to about 0.03 electron. A positive imbalance makes Vzz more positive, but uneven p orbitals, which aren't counted, often outweigh it.", "Where the asymmetry is near 1, Vzz's sign and axis say little.", "The remaining notes are on the crystal's structure and ground state.", "The crystal's relaxation began in space group R-3c with 10 atoms in the primitive cell, and didn't keep that symmetry.", "The lowest calculated mixture of competing phases rests on the fitted energy of Cu, with which that metal's compounds are usually off by 0.1 eV for each of its atoms, and seldom by over 0.3. Alloys and other metal-rich compounds of Cu are left out in r²SCAN+U, and one of them might lower the mixture.", "The electrons with a U may settle in several states, and this is the lowest that a search found in this cell."]}, "run_times": {"this_property": ["r²SCAN+U single point with electric field gradients (20 atoms, 400 k-points, spin-polarised): 88 s on 16 vCPUs (AMD EPYC).", "r²SCAN+U single point (20 atoms, 400 k-points, spin-polarised): 2.7 min on 16 vCPUs (AMD EPYC).", "Together these used 67 vCPU-minutes."]}}